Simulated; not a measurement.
{"formula": "YOF", "space_group": "Pnma", "property": "point defect", "of": {"defect": "Y vacancy"}, "method": {"name": "HSE06 supercell at one k-point, with the atoms held where r²SCAN left them after a search in PBEsol, and corrected for its size", "program": "VASP 6.6.1, with our DFT code for the band gap and the permittivities, and pydefect 0.10.1 for the correction"}, "notes": ["Charges from +3 to −3 were calculated, in a supercell of 96 atoms whose images lie 11.0 Å apart. There, at one mean-value k-point, away from Γ, VASP relaxed 60 defect structures with PBEsol, and then, with r²SCAN, the best at each charge that the defect held. A relaxation stops, often at its first step in the second functional, once it is predicted to gain under 4 meV more in the first or 8 meV in the second, and that gain is counted. One that runs out of steps may have up to 50 meV left. The size correction (after Kumagai and Oba) uses a static permittivity of 8.4 to 13.8 by axis.", "Only the nearest neighbours are listed, so longer bonds may be left out.", "The remaining notes are on the crystal's structure and ground state.", "The gap in r²SCAN is typically 20 to 30% too narrow, by our tests."], "caution": "Some of these results are doubtful; see the notes after them.", "structure": {"cell": {"a": 10.961, "b": 3.697, "c": 4.064}, "sites": [["Y", "4c", 0.1014, 0.25, 0.2467], ["O", "4c", 0.0165, 0.25, 0.7449], ["F", "4c", 0.2736, 0.25, 0.5884]], "relaxed_in": "r²SCAN", "starting_structure": "a calculated one from the Alexandria database"}, "values": {"host_band_gap_eV": 6.66, "stable_charges": [2, 1, 0, -3], "further_charges_may_be_stable": true, "transition_levels": [{"charges": "+2/+1", "above_valence_band_eV": 1.08, "below_conduction_band_eV": 5.57}, {"charges": "+1/0", "above_valence_band_eV": 1.32, "below_conduction_band_eV": 5.33}, {"charges": "0/-3", "above_valence_band_eV": 1.95, "below_conduction_band_eV": 4.71}]}, "ground_state": {"method": "r²SCAN", "program": "our DFT code", "energy_above_hull_meV_per_atom": 19, "magnetic_order": "none"}, "notes_on_the_results": {"notes": ["VASP then ran HSE06 on seven of the defect's structures and on the perfect cell, with the atoms held. Those are the states that were stable in r²SCAN or might become so, and the hybrid hasn't tested any other charge. The valence-band top is the perfect cell's highest level, moved by r²SCAN's step from its k-point to the true top, and the gap of 6.7 eV is HSE06's by our DFT code.", "A hybrid can put a charge's structures and spins in another order than r²SCAN does, and tends to favour bonds between anions. So any other one that r²SCAN had relaxed was to be repeated too, if by r²SCAN's differences of energy it would come within 0.2 eV of being stable in HSE06, or within 0.8 eV where it has more such bonds than r²SCAN's choice. That added one run, at a charge of −1. For the charge of −1, a state with one more such bond and no unpaired electron lies 0.18 eV below the first one that HSE06 ran, and takes its place. r²SCAN had put it 0.07 eV above its own choice.", "As the Fermi level rises through the gap, the defect's charge goes from +2 to +1, then 0, then −3. (+2/+1) lies 1.08 eV above the valence-band top and 5.57 eV below the conduction-band bottom. (+1/0) lies 1.32 eV above the valence-band top and 5.33 eV below the conduction-band bottom. (0/−3) lies 1.95 eV above the valence-band top and 4.71 eV below the conduction-band bottom. It takes more than one electron at once, but there the charge −1 lies 0.02 eV higher and −2 lies 0.02 eV higher, so near that a negative U isn't shown.", "At a charge of −3, its 4 nearest O (at first 2.23 to 2.26 Å away) move about 0.25 Å outwards, and its 3 nearest F (at first 2.34 to 2.39 Å away) move about 0.3 Å outwards. At a charge of 0, with one unpaired electron and 91% of the atoms' spin on two O, one O atom nearby moves 1.3 Å, and then has 1 O at 1.36 Å. At a charge of +1, one O atom nearby moves 2.2 Å, into the empty site, and then has 2 O at 1.47 Å. At a charge of +2, with one unpaired electron and 75% of the atoms' spin on two O, one O atom nearby moves 2.3 Å, into the empty site, and then has 2 O at 1.36 Å.", "At a charge of +2, HSE06 leaves a force of 1.3 eV/Å, net of any in the perfect cell, on an atom, so that state might gain up to some tenths of an eV by relaxing.", "Where this defect's charge is +3, +2 or +1, an atom has left its site, or a carrier lies some way off, so the defect has no clear centre. The size correction's point charge is then put at whichever of several places, among the defect's parts, makes the correction largest. One point charge describes so extended a defect only roughly, so those energies and their levels are less sure.", "At a charge of +3 at least one starting structure didn't settle, or rearranged the whole cell, and is left out. At a charge of −1 or above, the vacancy's holes can bond the anions around it in many ways. So further starting structures brought those anions together, or moved one towards the empty site. The most promising new structures, if any, were also relaxed in r²SCAN, and count where it finds them clearly lower. A still lower one isn't ruled out.", "HSE06 often makes so wide a gap too narrow, by a few tenths of an eV or, in the widest, by over 2 eV, so levels may lie further from one edge or both than is given, and one just inside the true gap may be missed.", "The remaining notes are on the crystal's structure and ground state.", "The crystal lies 19 meV per atom above another structure of this formula, a measured one (COD 2106385) in space group R-3m."], "on_the_method": {"known_error": "This sort of defect wasn't checked systematically, but donors' levels deeper than 0.1 eV were 0.3 eV from measured ones on average, and anion vacancies' 0.5 eV."}}, "run_times": {"this_property": ["Our DFT code, r²SCAN single point (12 atoms, 60 k-points): 7 s on 4 vCPUs (AMD EPYC).", "Our DFT code, HSE06 single point (12 atoms, 36 k-points): 25 s on 16 vCPUs (AMD EPYC).", "Our DFT code, r²SCAN single point with band energies (12 atoms, 120 k-points, bands at 4 k-points): 13 s on 4 vCPUs (AMD EPYC).", "Our DFT code, r²SCAN DFPT Γ-point phonons, permittivity and Born charges with their ground state (12 atoms, 60 k-points, further k-points of its own for the field's response): 19 s on 16 vCPUs (AMD EPYC).", "pydefect, finite-size charge corrections, 74 runs: 1 to 4 s each on 4 vCPUs, summing to 3.1 min.", "Its runs, timed or not, include those on the perfect crystal, and the semilocal search for the defect's structures."]}}